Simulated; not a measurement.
{"formula": "Zr11VO24", "space_group": "P1", "property": "relaxed structure and formation energy", "method": {"name": "r²SCAN+U (U = 1 eV on V)", "program": "dft", "known_error": "On oxides and halides with a U in our tests, it missed measured formation enthalpies by 0.03 eV per atom and volumes by 1% on average. Its competing phases and elements may have used any of our builds. Put on one zero, their energies agreed within 0.13 meV per atom in nine of ten, but about one magnetic run in fifty ended in another state."}, "notes": ["A learned potential took the relaxation's first steps, and DFT finished it. No distortion of lower symmetry was looked for, except any that an order of spins or orbitals brings, so the crystal may be unstable against one.", "The hull is built from a list of measured and predicted phases of these elements, in the same method. Most of those were relaxed by a learned potential and then loosely by DFT, which in a few left the potential's cell as it was.", "The energies of the metals with a U, and of O₂, F₂ and Cl₂, each have a shift that is fitted to measured formation enthalpies.", "A label such as Zr1 counts that element's sites, in the structure's order.", "The formation energy is relative to ω-Zr (not its usual form), V's fitted energy and O₂'s fitted energy.", "Our list of phases has no other structure of this formula, so none was compared.", "The relaxed crystal is itself among the listed phases, one from the Materials Project.", "In our tests on six oxides and oxyhalides of Ti or V with one d electron, the gap in r²SCAN with a U was 0.1 to 0.7 eV too narrow in three, but about 0.8 too wide in the three whose measured gaps are only 0.1 to 0.2 eV.", "r²SCAN+U can choose the wrong magnetic order, or give one to a crystal that really has none.", "A U can give moments to a compound with one d electron that really has none, as it does the metal SrVO₃, and VO₂, whose ions really pair."], "caution": "Some of these results are doubtful; see the notes after them.", "values": {"formation_energy_eV_per_atom": -3.705, "energy_above_hull_meV_per_atom": 21, "band_gap_eV": 1.74, "density_g_per_cm3": 5.67, "volume_Å3_per_atom": 11.71, "magnetic_order": "ferromagnetic", "kind_of_order_is_decided_in_this_method": false, "net_moment_μB_per_formula_unit": 1.0, "dimensions_of_bonding": 3, "is_polar": true, "nearest_neighbours_Å": {"V–O": 1.74, "Zr–O": 2.02}, "neighbours": {"Zr1, Zr2, Zr3, Zr4, Zr5, Zr6, Zr7, Zr8, Zr9, Zr10 and Zr11": "7 O at 2.02 to 2.36 Å", "V": "6 O at 1.74 to 2.32 Å [VO₆ octahedron, uneven bonds, angles 71 to 108°; 1 more O at 2.75 Å]", "O1, O2, O7, O10, O16, O17, O23 and O24": "4 Zr at 2.12 to 2.34 Å", "O3, O4, O5, O6, O8, O11, O13, O14, O20 and O22": "3 Zr at 2.02 to 2.21 Å", "O9 and O15": "3 Zr at 2.11 to 2.36 Å and 1 V at 2.10 to 2.19 Å", "O12, O19 and O21": "1 V at 1.74 to 1.89 Å and 2 Zr at 2.07 to 2.35 Å", "O18": "3 Zr (1 at 2.10, 1 at 2.15 and 1 at 2.19 Å) and 1 V at 2.32 Å"}, "shortest_distances_of_other_pairs_Å": {"Zr–V": 3.17, "Zr–Zr": 3.34}, "lowest_mixture_of_other_formulas": [{"formula": "ZrO2", "space_group": "P2_1/c", "share_of_atoms": 0.917, "formation_energy_eV_per_atom": -3.841, "structure_is_from": "the Materials Project"}, {"formula": "VO2", "space_group": "P2_1/c", "share_of_atoms": 0.083, "formation_energy_eV_per_atom": -2.465, "structure_is_from": "our own calculations"}], "energy_above_that_mixture_meV_per_atom": 21}, "structure": {"cell": {"a": 6.835, "b": 7.241, "c": 9.508, "alpha": 93.46, "beta": 91.55, "gamma": 115.98}, "sites": [["Zr", "1a", 0, 0, 0], ["Zr", "1a", 0.018, 0.5414, 0.9569], ["Zr", "1a", 0.1313, 0.7771, 0.6467], ["Zr", "1a", 0.1634, 0.3158, 0.598], ["Zr", "1a", 0.3201, 0.6625, 0.3342], ["Zr", "1a", 0.3582, 0.2035, 0.291], ["Zr", "1a", 0.4669, 0.429, 0.975], ["Zr", "1a", 0.6535, 0.3269, 0.6701], ["Zr", "1a", 0.6869, 0.8703, 0.6254], ["Zr", "1a", 0.7953, 0.1084, 0.3061], ["Zr", "1a", 0.8327, 0.6515, 0.2664], ["V", "1a", 0.5311, 0.975, 0.9338], ["O", "1a", 0.0234, 0.4744, 0.7224], ["O", "1a", 0.0295, 0.9896, 0.2237], ["O", "1a", 0.0412, 0.0131, 0.6278], ["O", "1a", 0.065, 0.7137, 0.429], ["O", "1a", 0.0928, 0.6071, 0.1691], ["O", "1a", 0.1229, 0.3113, 0.9755], ["O", "1a", 0.1239, 0.3274, 0.3747], ["O", "1a", 0.0898, 0.8176, 0.8684], ["O", "1a", 0.3631, 0.1315, 0.0457], ["O", "1a", 0.3614, 0.6555, 0.5593], ["O", "1a", 0.3997, 0.3849, 0.7626], ["O", "1a", 0.3912, 0.7131, 0.9545], ["O", "1a", 0.4203, 0.2634, 0.5043], ["O", "1a", 0.445, 0.9673, 0.3042], ["O", "1a", 0.4578, 0.9927, 0.7202], ["O", "1a", 0.4576, 0.4971, 0.2078], ["O", "1a", 0.6901, 0.8108, 0.3881], ["O", "1a", 0.6991, 0.3216, 0.8944], ["O", "1a", 0.7341, 0.0522, 0.09], ["O", "1a", 0.7111, 0.3469, 0.2924], ["O", "1a", 0.7621, 0.9533, 0.84], ["O", "1a", 0.7719, 0.632, 0.6382], ["O", "1a", 0.7868, 0.6613, 0.0436], ["O", "1a", 0.7894, 0.1651, 0.5418]], "relaxed_in": "r²SCAN+U (U = 1 eV on V)", "before_relaxation": {"source": "a calculated one from the Materials Project", "space_group": "P1", "cell": {"a": 6.827, "b": 7.378, "c": 9.646, "alpha": 93.16, "beta": 91.65, "gamma": 116.08}, "sites": [["Zr", "1a", 0, 0, 0], ["Zr", "1a", 0.0316, 0.5459, 0.9568], ["Zr", "1a", 0.1354, 0.7761, 0.6446], ["Zr", "1a", 0.1689, 0.3182, 0.5944], ["Zr", "1a", 0.3271, 0.6645, 0.3352], ["Zr", "1a", 0.3642, 0.2092, 0.2882], ["Zr", "1a", 0.4704, 0.434, 0.9731], ["Zr", "1a", 0.6603, 0.3294, 0.6714], ["Zr", "1a", 0.6958, 0.8751, 0.6252], ["Zr", "1a", 0.7958, 0.1075, 0.3041], ["Zr", "1a", 0.8373, 0.6531, 0.2627], ["V", "1a", 0.516, 0.974, 0.9292], ["O", "1a", 0.0272, 0.476, 0.7236], ["O", "1a", 0.0271, 0.9891, 0.2236], ["O", "1a", 0.0506, 0.0122, 0.6172], ["O", "1a", 0.0575, 0.6979, 0.4303], ["O", "1a", 0.1077, 0.622, 0.1683], ["O", "1a", 0.1186, 0.3095, 0.9847], ["O", "1a", 0.1313, 0.3294, 0.3686], ["O", "1a", 0.1369, 0.8408, 0.8745], ["O", "1a", 0.3656, 0.1378, 0.0537], ["O", "1a", 0.3656, 0.6555, 0.5614], ["O", "1a", 0.3916, 0.3676, 0.7625], ["O", "1a", 0.3922, 0.6932, 0.944], ["O", "1a", 0.4393, 0.2859, 0.5017], ["O", "1a", 0.4451, 0.9727, 0.3177], ["O", "1a", 0.4675, 0.9962, 0.7128], ["O", "1a", 0.4709, 0.507, 0.2063], ["O", "1a", 0.6935, 0.8103, 0.3893], ["O", "1a", 0.6998, 0.3185, 0.8963], ["O", "1a", 0.7138, 0.0331, 0.0888], ["O", "1a", 0.7187, 0.346, 0.2804], ["O", "1a", 0.7665, 0.9563, 0.8389], ["O", "1a", 0.7792, 0.6396, 0.6543], ["O", "1a", 0.7992, 0.6647, 0.0354], ["O", "1a", 0.8013, 0.1724, 0.5401]]}}, "notes_on_the_results": {"notes": ["The lowest orders that were compared lie within 1 meV per magnetic atom of each other, so in this method the crystal would order only below about 10 K, if at all, unless other pairs of spins couple more strongly.", "Through its 7 O, each Zr shares edges with 5 to 7 Zr and 0 to 1 V, and corners with 3 to 4 Zr and 0 to 2 V. Through its 6 O, V shares edges with 4 Zr, and corners with 7 Zr.", "The magnetic order is undecided, since the lowest states are too close to rank with confidence.", "Occupations of the d shells' natural orbitals, out of 1 for each spin, with U = 1 eV on V: V, majority 0.99, 0.34, 0.30, 0.25, 0.22 and minority 0.29, 0.28, 0.20, 0.18, 0.10.", "The electrons with a U may settle in several states, and this is the lowest that a search found in this cell.", "Whether the band gap is direct is left open, since the calculated cell is nearly 3 copies of a smaller one, whose bands it folds together."]}, "run_times": {"relaxation_and_ground_state": ["The learned potential PET-OMat, first guess at the structure, which DFT may not use (36 atoms): 15 s on 4 vCPUs (AMD EPYC).", "r²SCAN+U single point, 19 runs: from 11 s (36 atoms, 24 k-points, light settings) to 4.0 min (72 atoms, 50 k-points, spin-polarised) on 16 vCPUs (AMD EPYC), summing to 16 min.", "r²SCAN+U search for the lowest filling of the orbitals, 2 runs (36 atoms, 8 k-points, spin-polarised, light settings): 64 to 67 s each on 4 vCPUs.", "r²SCAN+U relaxation (36 atoms, 24 k-points, spin-polarised, 9 steps): 84 s on 16 vCPUs (AMD EPYC).", "r²SCAN+U single point with band energies, 2 runs (36 atoms, 100 k-points, spin-polarised): 1.8 min (bands at 44 k-points) and 3.0 min (bands at 105 k-points) on 16 vCPUs (AMD EPYC).", "Together these used 6.1 vCPU-hours."]}}